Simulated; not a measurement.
{"formula": "NdBr2Cl", "space_group": "Cmcm", "property": "relaxed structure and formation energy", "method": {"name": "r²SCAN+rVV10", "program": "our DFT code", "known_error": "On layered crystals in our tests, it missed measured formation enthalpies by 0.08 eV per atom and volumes by 1.9% on average. Its competing phases and elements may have used any of our builds. Put on one zero, their energies agreed within 0.13 meV per atom in nine of ten, but about one magnetic run in fifty ended in another state."}, "notes": ["The hull is built from a list of measured and predicted phases of these elements, in the same method. Most of those were relaxed by a learned potential and then loosely by DFT, which in a few left the potential's cell as it was.", "The formation energy is relative to double hcp Nd, solid Br₂ and Cl₂ molecules.", "Nd is calculated as trivalent, with its 4f electrons held in the core, so their moment and levels are left out. Its PAW file is pslibrary's, regenerated with an added f projector that was set by agreement with VASP.", "Holding 4f in the core leaves false steps in formation energy from one lanthanide to the next. The energy above the hull mostly cancels these steps. A frozen 4f shell overstates the lanthanides' contraction. In our r²SCAN tests against measured cells, insulators' volumes were typically 2% too large with Pr or Nd and 1 to 2% too small with Dy to Tm, against 0.5% too large with Y, La or Lu.", "The gap in r²SCAN+rVV10 is usually too narrow, but the 4f levels that are left out, above all Pr's and Tb's, can really lie inside a wide gap, and make the real one narrower still."], "values": {"formation_energy_eV_per_atom": -2.36, "energy_above_hull_meV_per_atom": 14, "band_gap_eV": 3.41, "gap_is_direct": false, "least_direct_gap_eV": 3.59, "density_g_per_cm3": 4.91, "volume_Å3_per_atom": 28.7, "magnetic_order_without_4f_moments": "none", "dimensions_of_bonding": 2, "is_polar": false, "nearest_neighbours_Å": {"Nd–Cl": 2.76, "Nd–Br": 3.02}, "neighbours": {"Nd": "2 Cl at 2.76 Å and 6 Br (4 at 3.02 and 2 at 3.12 Å)", "Br": "3 Nd (2 at 3.02 and 1 at 3.12 Å)", "Cl": "2 Nd at 2.76 Å (94° apart)"}, "lowest_mixture_of_other_formulas": [{"formula": "NdBr3", "space_group": "Cmcm", "share_of_atoms": 0.5, "formation_energy_eV_per_atom": -2.178, "structure_is_from": "the Materials Project"}, {"formula": "NdBrCl2", "space_group": "P2_1/m", "share_of_atoms": 0.5, "formation_energy_eV_per_atom": -2.57, "structure_is_from": "OQMD"}], "energy_above_that_mixture_meV_per_atom": 14}, "structure": {"cell": {"a": 4.051, "b": 12.459, "c": 9.098}, "sites": [["Nd", "4c", 0, 0.2412, 0.25], ["Br", "8f", 0, 0.1406, 0.5639], ["Cl", "4c", 0, 0.5908, 0.25]], "relaxed_in": "r²SCAN+rVV10", "before_relaxation": {"source": "a calculated one from the Open Quantum Materials Database", "space_group": "Cmcm", "cell": {"a": 4.077, "b": 13.377, "c": 9.161}, "sites": [["Nd", "4c", 0, 0.2405, 0.25], ["Br", "8f", 0, 0.1468, 0.5653], ["Cl", "4c", 0, 0.602, 0.25]]}}, "notes_on_the_results": {"notes": ["DFT reaches this structure both by itself and after a learned potential has taken the relaxation's first steps. No distortion of lower symmetry was looked for, except any that an order of spins or orbitals brings, so the crystal may be unstable against one.", "Through its 6 Br and 2 Cl, Nd shares faces with 2 Nd, and edges with 4 Nd.", "The strongest bonds, judged by their lengths, form layers, and the shortest contact between those is Br–Br at 3.69 Å.", "Another structure of this formula, one from the Materials Project in space group Pm, lies 9 meV per atom below the crystal. That structure has a formation energy of −2.369 eV per atom and 28.0 Å³ per atom, and is listed with 8 atoms in its primitive cell. On its own mesh of k-points, that structure's gap is 4.0 eV in r²SCAN+rVV10.", "No moments survive from a start with parallel spins.", "The band gap is indirect, from Γ to the zone-boundary point k = (0, 1, 0). The least direct gap lies at the zone-boundary point k = (0, 1, 0). Here k is in the reciprocal axes of the conventional cell."]}, "run_times": {"relaxation_and_ground_state": ["The learned potential PET-OMat, first guess at the structure, which DFT may not use (8 atoms): 13 s on 4 vCPUs (Intel Xeon).", "Our DFT code, r²SCAN+rVV10 single point, 2 runs (8 atoms, spin-polarised): 14 s (48 k-points) and 15 s (40 k-points) on 4 vCPUs (Intel Xeon).", "Our DFT code, r²SCAN+rVV10 relaxation, 4 runs (8 atoms): from 10 s (45 k-points, 2 steps) to 26 s (40 k-points, 9 steps) on 4 vCPUs (Intel Xeon), summing to 66 s.", "Our DFT code, r²SCAN+rVV10 relaxation (8 atoms, 162 k-points, 2 steps): 7 s on 16 vCPUs (Intel Xeon).", "Our DFT code, r²SCAN+rVV10 single point with band energies, 2 runs (8 atoms, 40 k-points): 10 s (bands at 8 k-points) and 16 s (bands at 63 k-points) on 4 vCPUs (Intel Xeon).", "Together these used 11 vCPU-minutes."]}}